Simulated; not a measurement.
{"formula": "AgCrO2", "space_group": "P2/c", "property": "phonon spectrum", "method": {"name": "harmonic phonons by finite displacements in r²SCAN+U", "program": "The DFT code for the forces and phonopy 4.13 for the interpolation, with our own scripts for the force constants and sums", "known_error": "In our tests of r²SCAN on magnetic insulators, mostly with a U, the highest optical frequency at Γ, without any longitudinal shift, was typically 1% from the measured one and at worst 35% (17 crystals), and the entropy, which lacks the spins' part, up to 22% too low (4)."}, "notes": ["The force constants are from frozen waves at 10 distinct wavevectors, on a superlattice that is at least 10 Å across.", "The LO–TO splitting is from Born charges and ε∞ found by perturbation theory with PBEsol+U, on the crystal as relaxed in PBEsol+U, with a U of 2.8 eV on Cr, so the longitudinal modes and the highest frequency are less sure than the rest.", "The optical frequencies at Γ are without the shift of the longitudinal modes.", "The sums over the modes are given whether or not the crystal survives to each temperature, and leave out anharmonicity, thermal expansion and the spins' part.", "An instability between the calculated wavevectors could be missed, as could a weak one to a uniform strain.", "The Debye temperature is that of a Debye spectrum with the same mean frequency, and can lie far from the usual one, which rests on the sound waves.", "The dispersion's lines are in the reciprocal axes of the conventional cell, and run from Γ up to the wave that doubles the primitive cell. A point with * is interpolated, which is least sure for the lowest branches, and can make a real mode imaginary. At ζ = 0 the longitudinal modes have their shift for that direction.", "Wavevectors q are in the reciprocal axes of the conventional cell.", "The remaining notes are on the crystal's structure and ground state.", "In our tests on oxides, the gap in r²SCAN with a U missed measured ones by 0.5 eV on average, and was about as often too wide as too narrow.", "r²SCAN+U can choose the wrong magnetic order, or give one to a crystal that really has none."], "structure": {"cell": {"a": 6.445, "b": 2.977, "c": 5.181, "beta": 105.71}, "sites": [["Ag", "2e", 0, 0.2476, 0.25], ["Cr", "2f", 0.5, 0.7461, 0.25], ["O", "4g", 0.338, 0.2463, 0.363]], "relaxed_in": "r²SCAN+U (U = 1 eV on Cr)", "starting_structure": "a calculated one from the Materials Project"}, "values": {"has_imaginary_modes": false, "highest_frequency_cm-1": 684, "optical_frequencies_at_gamma_cm-1": [84, 91, 91, 122, 150, 244, 261, 308, 408, 436, 451, 454, 482, 485, 486, 489, 494, 576, 608, 626, 640], "highest_longitudinal_frequency_at_gamma_cm-1": 684, "frequencies_at_zone_boundary_cm-1": {"q = (1/2, 0, 0)": [38, 39, 61, 61, 85, 126, 161, 183, 228, 241, 245, 398, 447, 460, 462, 474, 479, 481, 484, 518, 571, 600, 669, 675], "q = (0, 0, 1/2)": [70, 70, 86, 86, 108, 108, 169, 169, 256, 256, 286, 286, 455, 455, 460, 460, 479, 479, 564, 564, 600, 600, 626, 626], "q = (1/2, 0, 1/2)": [73, 73, 96, 96, 139, 139, 161, 161, 239, 239, 273, 273, 460, 460, 468, 468, 470, 470, 550, 550, 594, 594, 643, 643], "q = (1/2, 1/2, 1/2)": [85, 85, 123, 123, 147, 147, 236, 236, 262, 262, 401, 401, 436, 436, 480, 480, 483, 483, 489, 489, 577, 577, 604, 604], "q = (0, 1/2, 1/2)": [86, 86, 128, 128, 161, 161, 232, 232, 246, 246, 390, 390, 447, 447, 470, 470, 476, 476, 519, 519, 567, 567, 602, 602], "q = (0, 1/2, 0)": [92, 96, 119, 120, 139, 142, 254, 255, 277, 301, 347, 349, 427, 436, 480, 480, 485, 487, 536, 545, 570, 578, 578, 583], "q = (1/2, 1/2, 0)": [95, 97, 116, 116, 155, 158, 240, 241, 272, 296, 355, 357, 427, 437, 474, 480, 486, 486, 543, 544, 545, 552, 599, 608]}, "dispersion_cm-1": {"(ζ, 0, 0)": {"ζ = 0": [0, 0, 0, 84, 91, 91, 122, 150, 244, 261, 311, 408, 436, 451, 454, 482, 485, 486, 489, 494, 576, 608, 640, 684], "ζ = 1/8*": [10, 10, 54, 84, 88, 88, 123, 151, 244, 259, 304, 406, 437, 452, 455, 483, 484, 485, 489, 494, 576, 606, 644, 684], "ζ = 1/4*": [21, 21, 79, 79, 84, 106, 125, 154, 243, 254, 282, 402, 441, 455, 458, 480, 483, 483, 488, 501, 577, 602, 652, 682], "ζ = 3/8*": [32, 32, 68, 68, 85, 126, 154, 159, 242, 248, 252, 399, 445, 458, 461, 476, 480, 481, 485, 513, 574, 600, 662, 679], "ζ = 1/2": [38, 39, 61, 61, 85, 126, 161, 183, 228, 241, 245, 398, 447, 460, 462, 474, 479, 481, 484, 518, 571, 600, 669, 675]}, "(0, ζ, 0)": {"ζ = 0": [0, 0, 0, 84, 91, 92, 122, 150, 244, 261, 308, 408, 436, 451, 454, 483, 485, 486, 489, 574, 591, 608, 626, 640], "ζ = 1/8*": [22, 43, 65, 91, 108, 120, 136, 151, 256, 269, 302, 396, 439, 453, 456, 479, 485, 488, 503, 566, 590, 602, 618, 635], "ζ = 1/4*": [60, 69, 94, 104, 115, 153, 162, 223, 247, 288, 318, 380, 423, 455, 458, 480, 484, 493, 527, 548, 580, 589, 602, 623], "ζ = 3/8*": [80, 106, 107, 112, 116, 157, 224, 245, 272, 298, 345, 354, 417, 448, 468, 477, 487, 495, 532, 550, 562, 579, 589, 602], "ζ = 1/2": [92, 96, 119, 120, 139, 142, 254, 255, 277, 301, 347, 349, 427, 436, 480, 480, 485, 487, 536, 545, 570, 578, 578, 583]}, "(0, 0, ζ)": {"ζ = 0": [0, 0, 0, 84, 91, 93, 122, 150, 244, 261, 309, 408, 436, 451, 454, 482, 485, 489, 494, 575, 576, 608, 634, 640], "ζ = 1/8*": [20, 27, 46, 83, 96, 107, 120, 147, 239, 261, 306, 396, 438, 453, 454, 469, 484, 491, 508, 576, 581, 609, 629, 640], "ζ = 1/4*": [41, 48, 73, 80, 112, 115, 139, 152, 223, 261, 298, 364, 444, 455, 456, 461, 482, 488, 527, 577, 591, 611, 619, 637], "ζ = 3/8*": [61, 64, 76, 91, 103, 124, 140, 193, 213, 263, 288, 322, 452, 455, 458, 460, 480, 483, 546, 575, 597, 606, 618, 632], "ζ = 1/2": [70, 70, 86, 86, 108, 108, 169, 169, 256, 256, 286, 286, 455, 455, 460, 460, 479, 479, 564, 564, 600, 600, 626, 626]}}, "density_of_states": {"bin_width_cm-1": 40, "percent_of_modes": [0, 4, 13, 9, 2, 4, 9, 3, 2, 3, 3, 16, 7, 7, 10, 6, 2, 0]}, "mean_frequency_cm-1": 353, "mean_frequency_by_element_cm-1": {"Ag": 126, "Cr": 317, "O": 486}, "debye_temperature_of_the_mean_frequency_K": 678, "widest_gap_cm-1": 8, "branch_groups": [{"branches": 12, "range_cm-1": [0, 408], "kinetic_energy_percent": {"Ag": 49, "Cr": 38, "O": 13}}, {"branches": 12, "range_cm-1": [416, 684], "kinetic_energy_percent": {"O": 87, "Cr": 12}}], "zero_point_energy_meV_per_atom": 65.7, "vibrational_free_energy_meV_per_atom": {"50 K": 65, "100 K": 64, "200 K": 54, "298 K": 37, "600 K": -51, "1000 K": -224}, "vibrational_entropy_J_per_K_mol_atoms": {"50 K": 1.7, "100 K": 5.5, "200 K": 13.3, "298 K": 20.1, "600 K": 35.1, "1000 K": 47.2}, "isochoric_heat_capacity_J_per_K_mol_atoms": {"50 K": 3.5, "100 K": 7.9, "200 K": 14.9, "298 K": 19.1, "600 K": 23.2, "1000 K": 24.3}, "isochoric_specific_heat_at_298_K_J_per_g_K": 0.397, "mean_on_site_force_constant_N_per_m": {"Ag": 140, "Cr": 359, "O": 236}, "rms_displacement_along_one_axis_at_298_K_Å": {"Ag": 0.087, "Cr": 0.062, "O": 0.072}, "rms_displacement_along_one_axis_at_0_K_Å": {"Ag": 0.039, "Cr": 0.036, "O": 0.05}, "rms_displacement_by_axis_at_298_K_Å": {"Ag": {"a": 0.071, "b": 0.094, "c": 0.095}, "Cr": {"a": 0.067, "b": 0.06, "c": 0.059}, "O": {"a": 0.072, "b": 0.072, "c": 0.072}}}, "ground_state": {"method": "r²SCAN+U", "program": "dft", "energy_above_hull_meV_per_atom": 0, "magnetic_order": "antiferromagnetic"}, "notes_on_the_results": {"notes": ["The zone's boundary is listed only where a wave doubles the cell. The softest mode there has 63% of its kinetic energy on Cr and 37% on O, and moves the atoms mostly along b.", "The forces are those of its calculated antiferromagnetic order at 0 K.", "The remaining notes are on the crystal's structure and ground state.", "The crystal's structure is within 0.1 Å of space group R-3m.", "The crystal's relaxation began in space group R3m with 4 atoms in the primitive cell, and didn't keep that symmetry."]}, "run_times": {"this_property": ["r²SCAN+U single point, 82 runs (spin-polarised): from 12 s (16 atoms, 128 k-points) to 3.8 min (32 atoms, 64 k-points) on 16 vCPUs, summing to 1.9 h.", "PBEsol+U single point (16 atoms, 48 k-points, spin-polarised): 18 s on 4 vCPUs (Intel Xeon).", "PBEsol+U single point (16 atoms, 192 k-points, spin-polarised): 14 s on 16 vCPUs (Intel Xeon).", "PBEsol+U relaxation (16 atoms, 48 k-points, spin-polarised, 6 steps): 13 s on 16 vCPUs (Intel Xeon).", "PBEsol+U single point with band energies, 2 runs (16 atoms, 192 k-points, spin-polarised): 22 s (bands at 42 k-points) and 30 s (bands at 109 k-points) on 16 vCPUs (Intel Xeon).", "PBEsol+U DFPT permittivity and Born charges with their ground state (16 atoms, 84 k-points, further k-points of its own for the field's response, spin-polarised): 2.0 min on 16 vCPUs (Intel Xeon).", "phonopy, phonon spectrum and thermal properties from given force constants (8 atoms): 2 s on 4 vCPUs (AMD EPYC).", "phonopy, phonon density of states from given force constants (8 atoms): 2 s on 4 vCPUs (AMD EPYC).", "phonopy, phonon dispersion from given force constants (8 atoms): 1 s on 4 vCPUs (AMD EPYC).", "Together these used 32 vCPU-hours."]}}